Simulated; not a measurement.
{"material": "Pd3Te2", "space_group": "Cmcm (63)", "method": "Plane-wave PAW DFT in our DFT code, on a perfect, fully ordered crystal, which may really be disordered, or stable only at another pressure or temperature. The main method, r²SCAN, relaxed it at 0 K within its space group, and searched its primitive cell for a lower electronic or magnetic state. Its Fermi surface is in r²SCAN, PBEsol, LAK (the meta-GGA of Lebeda, Aschebrock and Kümmel), HSE06 and r²SCAN with spin–orbit coupling, all from that structure and any moments, with no further search. Spin–orbit coupling is left out unless it's named. The interpolated bands were cut into sheets at a row of energies, for a thermal mean at 295 K, and Chambers's formula was summed over the electrons' semiclassical orbits on them, without magnetic breakdown. Except in any section on phonons, the scattering isn't calculated. Every state is assumed to have either the same mean free path λ or the same relaxation time, whose size then cancels from the weak-field Hall coefficient. In r²SCAN, PBEsol, LAK, HSE06 and r²SCAN with spin–orbit coupling the sheets are the program's coarser ones, since the run with the usual ones failed. The Hall tensors for assumed scattering in r²SCAN, PBEsol, LAK, HSE06 and r²SCAN with spin–orbit coupling, at 295 K, and any bands' parts of them, come instead from further runs, in which our own code summed the weak-field limit of Chambers's formula over the sheets' triangles, with no orbits. Those sheets were cut at the usual accuracy, though in r²SCAN, PBEsol, LAK, HSE06 and r²SCAN with spin–orbit coupling without the program's optional refinement.", "definitions": "The Hall tensor R is that of E = (R B) × J, and is negative for electrons. Its mean is a third of its trace. The Hall density is 1/|eR|, from that mean, and counts the carriers only for a single round pocket. ρλ is the resistivity times an equal path, and its mean is that of the mean conductivity. The Hall mobility is the size of the mean R over the mean resistivity, so in an anisotropic metal it mixes directions. It's left out where the anisotropy is extreme, or puts it above the mobility for every choice of axes. The ballistic conductance is per area of the named plane. x lies along a, y in the plane of a and b, and z at right angles to both.", "tests": "Our tests, as shares of a Hall tensor's largest component (or of 0.5e-10 m³/C, if that is more), for assumed scattering: in the main method, finer meshes and sheets moved about 4,000 metals' tensors at 0 K by a median 0.3%, about one in 100 by over 10%, and the worst by 56%. Our own sum over the triangles stands in for the orbits where the usual sheets failed, where ρλ differs over tenfold between directions, or where the tensors at 0 and 295 K lie very far apart. In PBEsol, VASP with BoltzTraP2 repeated 131 cells of up to 8 atoms within a median 2.5% for equal paths and 5% for equal times, though a tenth were over about 20% off, and the worst 73%. The finer settings moved the mean transverse magnetoresistance at 100 T nm by a median 0.3% of itself and up to 20%, where it's over 0.001%. HSE06's k-mesh is twice as coarse as the others', and neither it nor the phonons' meshes were tested.", "lab_check": "Our Hall coefficients missed their lab check, which was fixed beforehand for equal paths. In 15 nonmagnetic compounds at room temperature, two of them silicides and none an aluminide, the main method's differed from the measured ones by a median 59%, with one sign wrong, and 5 of 14 elements' signs were wrong too. For equal times the compounds' differed by 57%, with no sign wrong. With the phonons' own scattering they differed by 39%, with no sign wrong, in the 14 that gave a value. Most of the measurements are of films or were read off figures, and three doubtful ones were left out. Other studies of three of our worst misses, which we looked for only afterwards, differ from those used by up to tenfold and lie nearer to ours, so these figures may overstate our errors up to twofold.", "series": ["The Pd–Te system: Hall coefficients"], "doubts": ["Some of these results are doubtful; see the notes after them."], "with_the_phonons'_scattering": "Its phonons weren't calculated, so its stability is unchecked too.", "Hall_coefficient_at_295_K_for_assumed_scattering_1e-10_m3_C": {"r²SCAN": {"equal_mean_free_paths": {"field along a": 2.62, "field along b": 0.756, "field along c": 1.58, "mean": 1.65}, "equal_relaxation_times": {"field along a": 1.25, "field along b": -0.222, "field along c": 1.48, "mean": 0.833}}, "PBEsol": {"equal_mean_free_paths": {"field along a": 2.59, "field along b": 0.511, "field along c": 1.34, "mean": 1.48}, "equal_relaxation_times": {"field along a": 1.46, "field along b": -0.284, "field along c": 1.49, "mean": 0.89}}, "LAK": {"equal_mean_free_paths": {"field along a": 2.51, "field along b": 0.792, "field along c": 1.39, "mean": 1.56}, "equal_relaxation_times": {"field along a": 1.1, "field along b": -0.071, "field along c": 1.34, "mean": 0.792}}, "HSE06": {"equal_mean_free_paths": {"field along a": 2.9, "field along b": 0.352, "field along c": 1.17, "mean": 1.48}, "equal_relaxation_times": {"field along a": 1.31, "field along b": -0.421, "field along c": 1.08, "mean": 0.658}}, "r²SCAN with spin–orbit coupling": {"equal_mean_free_paths": {"field along a": 2.42, "field along b": 0.25, "field along c": 1.87, "mean": 1.51}, "equal_relaxation_times": {"field along a": 1.09, "field along b": -0.649, "field along c": 1.67, "mean": 0.704}}}, "its_mean_for_equal_paths": {"sign": "All 5 methods with a value have it positive, though they share that assumption.", "range_across_methods_1e-10_m3_C": 0.17, "as_percent_of_their_mean_size": 11.0}, "from_that_mean": {"r²SCAN": {"sign": "as of holes", "Hall_density_1e22_per_cm3": 3.78, "Hall_density_per_atom": 0.75, "Hall_mobility_for_each_nm_of_path_cm2_V_s": 1.27}, "PBEsol": {"sign": "as of holes", "Hall_density_1e22_per_cm3": 4.22, "Hall_density_per_atom": 0.838, "Hall_mobility_for_each_nm_of_path_cm2_V_s": 1.15}, "LAK": {"sign": "as of holes", "Hall_density_1e22_per_cm3": 3.99, "Hall_density_per_atom": 0.792, "Hall_mobility_for_each_nm_of_path_cm2_V_s": 1.19}, "HSE06": {"sign": "as of holes", "Hall_density_1e22_per_cm3": 4.23, "Hall_density_per_atom": 0.84, "Hall_mobility_for_each_nm_of_path_cm2_V_s": 1.12}, "r²SCAN with spin–orbit coupling": {"sign": "as of holes", "Hall_density_1e22_per_cm3": 4.13, "Hall_density_per_atom": 0.819, "Hall_mobility_for_each_nm_of_path_cm2_V_s": 1.1}}, "by_band_in_r²SCAN_for_equal_paths": {"about": "The bands near the Fermi level, upwards in energy, but for those with next to no part. Two that a screw axis sticks together on a face of the zone count as one.", "bands": [{"percent_of_the_conductivity": 0.1, "part_of_the_mean_Hall_coefficient_1e-10_m3_C": 0.05}, {"percent_of_the_conductivity": 45.4, "part_of_the_mean_Hall_coefficient_1e-10_m3_C": 3.38}, {"percent_of_the_conductivity": 54.5, "part_of_the_mean_Hall_coefficient_1e-10_m3_C": -1.78}]}, "magnetoresistance": {"about": "The rise of the resistivity in a field, in % and to no finer than 0.001, for equal paths. It depends only on the field times the path. A mean is over fields and currents along x, y and z. These values have no lab check.", "transverse_mean": {"r²SCAN": {"100 T nm": 2.8, "1000 T nm": 64.0}, "PBEsol": {"100 T nm": 2.7, "1000 T nm": 63.0}, "LAK": {"100 T nm": 2.8, "1000 T nm": 63.0}, "HSE06": {"100 T nm": 2.8, "1000 T nm": 62.0}, "r²SCAN with spin–orbit coupling": {"100 T nm": 2.9, "1000 T nm": 72.0}}, "longitudinal_mean": {"r²SCAN": {"100 T nm": 1.6, "1000 T nm": 26.0}, "PBEsol": {"100 T nm": 1.5, "1000 T nm": 26.0}, "LAK": {"100 T nm": 1.7, "1000 T nm": 26.0}, "HSE06": {"100 T nm": 1.6, "1000 T nm": 26.0}, "r²SCAN with spin–orbit coupling": {"100 T nm": 1.3, "1000 T nm": 22.0}}, "in_r²SCAN_at_100_T_nm": {"field along x": {"current along x": 1.5, "current along y": 2.4, "current along z": 1.4}, "field along y": {"current along x": 4.4, "current along y": 2.1, "current along z": 2.4}, "field along z": {"current along x": 3.1, "current along y": 3.0, "current along z": 1.2}}}, "Fermi_surface": {"r²SCAN": {"rho_lambda_1e-16_ohm_m2": {"along a": 11.5, "along b": 21.8, "along c": 10.2, "mean": 13.0}, "mean_speed_1e5_m_s": 6.13, "ballistic_conductance_1e15_S_m2": {"(001)": 0.65, "(100)": 0.623, "(010)": 0.41, "(110)": 0.607, "(101)": 0.633, "(011)": 0.621, "(111)": 0.62}}, "PBEsol": {"rho_lambda_1e-16_ohm_m2": {"along a": 11.4, "along b": 22.1, "along c": 9.99, "mean": 12.9}, "mean_speed_1e5_m_s": 5.75, "ballistic_conductance_1e15_S_m2": {"(001)": 0.658, "(100)": 0.624, "(010)": 0.407, "(110)": 0.608, "(101)": 0.638, "(011)": 0.625, "(111)": 0.624}}, "LAK": {"rho_lambda_1e-16_ohm_m2": {"along a": 11.7, "along b": 21.3, "along c": 10.3, "mean": 13.1}, "mean_speed_1e5_m_s": 6.24, "ballistic_conductance_1e15_S_m2": {"(001)": 0.642, "(100)": 0.612, "(010)": 0.415, "(110)": 0.598, "(101)": 0.624, "(011)": 0.616, "(111)": 0.611}}, "HSE06": {"rho_lambda_1e-16_ohm_m2": {"along a": 11.9, "along b": 21.5, "along c": 10.3, "mean": 13.2}, "mean_speed_1e5_m_s": 7.31, "ballistic_conductance_1e15_S_m2": {"(001)": 0.639, "(100)": 0.605, "(010)": 0.412, "(110)": 0.591, "(101)": 0.618, "(011)": 0.612, "(111)": 0.605}}, "r²SCAN with spin–orbit coupling": {"rho_lambda_1e-16_ohm_m2": {"along a": 12.2, "along b": 22.2, "along c": 11.0, "mean": 13.8}, "mean_speed_1e5_m_s": 5.67, "ballistic_conductance_1e15_S_m2": {"(001)": 0.602, "(100)": 0.584, "(010)": 0.395, "(110)": 0.57, "(101)": 0.596, "(011)": 0.58, "(111)": 0.583}}}, "at_0_K": {"Hall_coefficient_1e-10_m3_C": {"r²SCAN": {"equal_mean_free_paths": {"field along a": 2.48, "field along b": 0.97, "field along c": 1.62, "mean": 1.69}, "equal_relaxation_times": {"field along a": 1.21, "field along b": -0.137, "field along c": 1.43, "mean": 0.832}}}, "largest_change_of_a_component_with_finer_meshes_and_sheets_in_r²SCAN": {"equal_mean_free_paths": {"1e-10_m3_C": 0.009, "percent_of_the_largest_component": 0.3}, "equal_relaxation_times": {"1e-10_m3_C": 0.003, "percent_of_the_largest_component": 0.2}}}, "copper_calculated_likewise": {"Hall_coefficient_at_295_K_1e-10_m3_C": {"with_the_phonons'_scattering": {"r²SCAN": -0.399, "PBEsol": -0.389, "RPBE": -0.477}, "equal_mean_free_paths": {"r²SCAN": -0.357, "PBEsol": -0.358, "LAK": -0.35, "HSE06": -0.375}, "equal_relaxation_times": {"r²SCAN": -0.452, "PBEsol": -0.453, "LAK": -0.444, "HSE06": -0.472}}, "transverse_magnetoresistance_at_100_T_nm_percent": {"r²SCAN": 0.027, "PBEsol": 0.027, "LAK": 0.027, "HSE06": 0.028}}, "structure_in_r²SCAN": {"conventional_cell": {"lengths_A": [3.8956, 12.8117, 7.9493], "angles_deg": [90.0, 90.0, 90.0]}, "primitive_vectors_A": [[1.9478, -6.4058, 0.0], [1.9478, 6.4058, 0.0], [0.0, 0.0, 7.9493]], "fractional_sites": [["Pd", 0.5346, 0.4654, 0.25], ["Pd", 0.4654, 0.5346, 0.75], ["Pd", 0.6618, 0.3382, 0.5685], ["Pd", 0.3382, 0.6618, 0.0685], ["Pd", 0.6618, 0.3382, 0.9315], ["Pd", 0.3382, 0.6618, 0.4315], ["Te", 0.0, 0.0, 0.0], ["Te", 0.0, 0.0, 0.5], ["Te", 0.742, 0.258, 0.25], ["Te", 0.258, 0.742, 0.75]]}, "notes_on_the_results": {"doubts": ["In HSE06 the program warned of a possible lower state, with a gap or unpaired spins, though true metals can get that warning too. None was searched for.", "For a field along at least one axis, the Hall coefficient's sign depends on the scattering.", "In r²SCAN its ρλ differs 2.1-fold between directions, so a polycrystal's Hall coefficient can lie far from this mean."]}, "run_times": ["r²SCAN relaxation of the crystal, with a search for lower electronic states, in our DFT code (10 atoms): 403 s on 32 vCPUs (AMD EPYC 9755).", "r²SCAN Fermi sheets at 295 K, with their orbits in a magnetic field, in our DFT code, in which at least one calculation stopped for want of memory: 245 s on 16 vCPUs (Intel Xeon).", "r²SCAN Fermi sheets at 295 K, with their orbits in a magnetic field, in our DFT code (10 atoms): 110 s on 16 vCPUs (Intel Xeon).", "r²SCAN Fermi sheets at 0 K, with their orbits in a magnetic field, in our DFT code, 2 runs (10 atoms): 59 to 103 s each on 16 vCPUs (AMD EPYC).", "PBEsol Fermi sheets at 295 K, with their orbits in a magnetic field, in our DFT code, in which at least one calculation stopped for want of memory: 118 s on 16 vCPUs (AMD EPYC).", "PBEsol Fermi sheets at 295 K, with their orbits in a magnetic field, in our DFT code (10 atoms): 179 s on 16 vCPUs (Intel Xeon).", "LAK Fermi sheets at 295 K, with their orbits in a magnetic field, in our DFT code, in which at least one calculation stopped for want of memory: 110 s on 16 vCPUs (AMD EPYC).", "LAK Fermi sheets at 295 K, with their orbits in a magnetic field, in our DFT code (10 atoms): 87 s on 16 vCPUs (Intel Xeon).", "HSE06 Fermi sheets at 295 K, with their orbits in a magnetic field, in our DFT code, in which at least one calculation stopped for want of memory: 238 s on 16 vCPUs (Intel Xeon).", "HSE06 Fermi sheets at 295 K, with their orbits in a magnetic field, in our DFT code (10 atoms): 192 s on 16 vCPUs (Intel Xeon).", "r²SCAN with spin–orbit coupling Fermi sheets at 295 K, with their orbits in a magnetic field, in our DFT code, in which at least one calculation stopped for want of memory: 902 s on 16 vCPUs (Intel Xeon).", "r²SCAN with spin–orbit coupling Fermi sheets at 295 K, with their orbits in a magnetic field, in our DFT code (10 atoms): 126 s on 16 vCPUs (AMD EPYC).", "r²SCAN Fermi sheets at 295 K, for the sum over their triangles, in our DFT code (10 atoms): 66 s on 16 vCPUs (AMD EPYC).", "PBEsol Fermi sheets at 295 K, for the sum over their triangles, in our DFT code (10 atoms): 163 s on 16 vCPUs (Intel Xeon).", "LAK Fermi sheets at 295 K, for the sum over their triangles, in our DFT code (10 atoms): 53 s on 16 vCPUs (AMD EPYC).", "HSE06 Fermi sheets at 295 K, for the sum over their triangles, in our DFT code (10 atoms): 256 s on 16 vCPUs (Intel Xeon).", "r²SCAN with spin–orbit coupling Fermi sheets at 295 K, for the sum over their triangles, in our DFT code (10 atoms): 154 s on 16 vCPUs (AMD EPYC)."]}